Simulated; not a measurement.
{"formula": "C7H5NO5", "space_group": "P-1", "property": "relaxed structure and formation energy", "method": {"name": "r²SCAN+rVV10", "program": "dft", "known_error": "On molecular and organic crystals with hydrogen in our tests, none with a Hubbard U, it put 14 formation energies 0.1 eV per atom below their measured enthalpies, and made volumes 5% too small, on average. Its competing phases and elements may have used any of our builds. Put on one zero, their energies agreed within 0.13 meV per atom in nine of ten, but about one magnetic run in fifty ended in another state."}, "notes": ["The hull is built from a list of measured and predicted phases of these elements, in the same method. Most of those were relaxed by a learned potential and then loosely by DFT, which in a few left the potential's cell as it was.", "The formation energy leaves out zero-point energy, which matters with so much hydrogen.", "The cohesive energy is relative to free atoms, and not to free molecules.", "An organic compound can lie far above the hull and still keep, since its bonds change only over high barriers.", "The groups are judged by their atoms' distances, and leave out bonds to metals.", "A label such as C1 counts that element's sites, in the structure's order.", "The formation energy is relative to graphite, H₂ molecules, O₂ molecules and N₂ molecules.", "Our list of phases has no other structure of this formula, so none was compared.", "In a crystal of molecules, the gap in r²SCAN+rVV10 was typically 35 to 45% narrower than by G₀W₀ in our tests."], "structure": {"cell": {"a": 5.031, "b": 8.6, "c": 9.19, "alpha": 61.97, "beta": 74.94, "gamma": 83.73}, "sites": [["C", "2i", 0.0637, 0.2053, 0.1983], ["C", "2i", 0.0731, 0.7085, 0.5802], ["C", "2i", 0.0989, 0.1971, 0.3471], ["C", "2i", 0.1497, 0.6911, 0.8753], ["C", "2i", 0.2478, 0.1097, 0.1171], ["C", "2i", 0.2822, 0.6044, 0.6527], ["C", "2i", 0.3209, 0.5966, 0.7985], ["H", "2i", 0.0518, 0.7424, 0.0612], ["H", "2i", 0.2606, 0.1184, 0.4047], ["H", "2i", 0.4113, 0.5286, 0.5963], ["H", "2i", 0.4808, 0.5153, 0.857], ["H", "2i", 0.4486, 0.0475, 0.8647], ["O", "2i", 0.1575, 0.194, 0.6321], ["O", "2i", 0.1949, 0.6396, 0.358], ["O", "2i", 0.1958, 0.6772, 0.0168], ["O", "2i", 0.2343, 0.1271, 0.977], ["O", "2i", 0.4238, 0.0077, 0.2018], ["N", "2i", 0.0339, 0.7181, 0.4261]], "relaxed_in": "r²SCAN+rVV10", "before_relaxation": {"source": "a measured one from the Crystallography Open Database", "space_group": "P-1", "cell": {"a": 5.123, "b": 8.776, "c": 9.268, "alpha": 62.25, "beta": 75.26, "gamma": 82.64}, "sites": [["C", "2i", 0.0636, 0.2074, 0.1959], ["C", "2i", 0.0717, 0.7099, 0.5832], ["C", "2i", 0.0999, 0.1976, 0.3446], ["C", "2i", 0.1471, 0.6903, 0.8761], ["C", "2i", 0.2484, 0.1121, 0.1147], ["C", "2i", 0.2804, 0.6069, 0.6536], ["C", "2i", 0.3182, 0.5979, 0.7991], ["H", "2i", 0.0854, 0.7338, 0.0546], ["H", "2i", 0.2406, 0.1283, 0.3951], ["H", "2i", 0.395, 0.5439, 0.6018], ["H", "2i", 0.4606, 0.5288, 0.8478], ["H", "2i", 0.4804, 0.0394, 0.8521], ["O", "2i", 0.1569, 0.1912, 0.6298], ["O", "2i", 0.1897, 0.6415, 0.3616], ["O", "2i", 0.1974, 0.674, 0.0184], ["O", "2i", 0.2364, 0.1289, 0.9764], ["O", "2i", 0.4214, 0.0103, 0.2012], ["N", "2i", 0.0315, 0.7205, 0.4281]]}}, "values": {"formation_energy_eV_per_atom": -0.418, "energy_above_hull_meV_per_atom": 349, "cohesive_energy_eV_per_atom": 5.12, "band_gap_eV": 2.66, "gap_is_direct": false, "least_direct_gap_eV": 2.68, "density_g_per_cm3": 1.79, "volume_Å3_per_atom": 9.41, "magnetic_order": "none", "covalent_groups_of_non_metals_per_formula_unit": {"C7H5NO5": 1}, "dimensions_of_bonding": 0, "is_polar": false, "nearest_neighbours_Å": {"H–O": 0.99, "C–H": 1.08, "O–N": 1.23, "C–O": 1.24, "C–C": 1.37}, "neighbours": {"C1": "3 C (1 at 1.39, 1 at 1.42 and 1 at 1.46 Å)", "C2": "2 C at 1.38 and 1.40 Å and 1 N at 1.44 Å", "C3, C6 and C7": "1 H at 1.08 Å and 2 C at 1.37 to 1.40 Å (C–C–C 120°)", "C4": "1 O at 1.33 Å and 2 C at 1.40 and 1.42 Å", "C5": "2 O at 1.24 and 1.31 Å (124° apart) and 1 C at 1.46 Å", "H1 and H5": "1 O at 0.99 to 1.01 Å, facing 1 O at 1.62 to 1.73 Å (O–H···O 144 to 177°)", "H2, H3 and H4": "1 C at 1.08 Å", "O1 and O2": "1 N at 1.23 Å", "O3 and O5": "1 H at 0.99 to 1.01 Å and 1 C at 1.31 to 1.33 Å", "O4": "1 C at 1.24 Å", "N": "2 O at 1.23 Å (123° apart) and 1 C at 1.44 Å"}, "lowest_mixture_of_other_formulas": [{"formula": "NH4HCO3", "space_group": "Pccn", "share_of_atoms": 0.556, "formation_energy_eV_per_atom": -0.965, "structure_is_from": "the Materials Project"}, {"formula": "C", "share_of_atoms": 0.278}, {"formula": "CO2", "space_group": "Pa-3", "share_of_atoms": 0.167, "formation_energy_eV_per_atom": -1.384, "structure_is_from": "the Materials Project"}], "energy_above_that_mixture_meV_per_atom": 349}, "measured": ["Measured at 120 K: a = 5.123 Å, b = 8.776 Å, c = 9.268 Å, α = 62.25°, β = 75.26° and γ = 82.64° (Crystal Structure Report Archive 343, 2007; COD 1519799). The relaxed volume is 5.0% smaller. In the measured cell, the relaxed fractional coordinates put every atom but H within 0.05 Å of its measured place, and every H within 0.21 Å. A measured place of H is often rough, above all where it was found with X-rays, which hardly see H and put it too near the atom that it is bonded to.", "Measured: volume 9.91 Å³/atom (120 K, diffraction).", "Measured: volume 10.21 Å³/atom (298 K, diffraction)."], "notes_on_the_results": {"notes": ["DFT reaches this structure both by itself and after a learned potential has taken the relaxation's first steps. No distortion of lower symmetry was looked for, except any that an order of spins or orbitals brings, so the crystal may be unstable against one.", "The strongest bonds, judged by their lengths, form separate C₇H₅O₅N groups, and the shortest contact between those is H–O at 1.62 Å. Between atoms other than H it is O–O at 2.62 Å.", "No moments survive from a start with parallel spins.", "The band gap is indirect, from the zone-boundary point k = (0.5, −0.5, 0) to a point near k = (−0.42, 0.51, 0.18). At their nearest, the two edges' k-points lie 0.15 Å⁻¹ apart. The least direct gap lies at the zone-boundary point k = (0.5, −0.5, 0). Here k is in the reciprocal axes of the conventional cell."]}, "run_times": {"relaxation_and_ground_state": ["The learned potential PET-MAD, first guess at the structure, which DFT may not use (36 atoms): 20 s on 4 vCPUs (Intel Xeon).", "r²SCAN+rVV10 single point, 2 runs (36 atoms, 36 k-points, spin-polarised): 10 to 12 s each on 16 vCPUs (AMD EPYC).", "r²SCAN+rVV10 relaxation, 5 runs (36 atoms): from 6 s (45 k-points, 2 steps) to 20 s (36 k-points, 13 steps) on 16 vCPUs (AMD EPYC), summing to 67 s.", "r²SCAN+rVV10 single point with band energies, 3 runs (36 atoms, 45 k-points): from 9 s (bands at 53 k-points) to 17 s (bands at 151 k-points) on 16 vCPUs (AMD EPYC), summing to 35 s.", "Together these used 34 vCPU-minutes."]}}